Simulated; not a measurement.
{"material": "amorphous Be₀.₈Al₀.₂O₁.₁ on InGaAs₂", "family": "amorphous insulators on silicon, germanium and other cubic channels", "design": {"channel": "InGaAs2", "host": "Be", "guest": "Al", "share": 0.2, "nitrogen": 0}, "what": "one cell of amorphous Be₀.₈Al₀.₂O₁.₁", "formula": "Al14Be56O77", "method": "Quenched from the melt with the learned potential PET-MAD, which also gave the vibrations, and relaxed with its cell in r²SCAN (our DFT code). The gap with vibrations is from one snapshot, so its difference from the gap at rest is noisy. A gap is at Γ. It passes over one filled level for every 20 anions, and up to as many empty ones that are spread over fewer than ten atoms. The optical permittivity is from r²SCAN in VASP.", "check_against_measurements": {"summary": "This method failed its check, against internal photoemission from one group on 12 channels and photoemission from seven groups on silicon. Between channels, a change in the insulator's conduction edge over the channel's valence edge was 0.68 eV off (root mean square), where 0.5 was allowed and predicting no change gives 0.70. A change of insulator was 0.69 eV off for electrons, against 0.64, and 0.87 for holes, against 0.92. Without silica, both were about twice as far off as predicting no change. Against internal photoemission, the conduction edges of insulators other than silica lay 0.5 eV too low on silicon, on average, and 0.5 eV too high on germanium. Barriers for holes were 0.7 eV too high on average, and Al₂O₃'s and HfO₂'s on silicon 0.9 to 2.3 eV too high. Nine of the alloy channels weren't compared, SiGe among them. The channel's gap, which the barrier for electrons subtracts, is unchecked, as are the density, the permittivity and the bonds.", "properties": {}}, "caveats": ["By our own rule, a cell is partly crystallised if its cations' strongest Bragg peak is over half a perfect crystal's. Glassy ones have 0.15 to 0.4 of it, and some lie between.", "The hybrid's gaps of these glasses can miss those of real films by about 2 eV either way. Silica's is 9.9 eV against a measured 8.9 (Afanas'ev and Stesmans, 2000)."], "quench_ps": 15.3, "partly_crystallised": false, "density_g_cm3": 2.541, "optical_permittivity_zz": 2.655, "gap_ev": {"r2scan": 5.198, "hse06": 6.328, "dielectric_dependent_pbe0": 8.335, "dielectric_dependent_pbe0_with_vibrations": 7.912}, "cations": {"Al": {"anions_around": 4.357, "median_bond_angstrom": 1.791}, "Be": {"anions_around": 3.446, "median_bond_angstrom": 1.588}}, "largest_force_left_ev_angstrom": 0.052, "structure_from_learned_potential": {"lattice_angstrom": [[11.135, 0.0, 0.0], [0.0, 11.135, 0.0], [0.0, 0.0, 11.135]], "sites_fractional": [["Be", 0.4655, 0.6625, 0.9294], ["Be", 0.8354, 0.5267, 0.8439], ["O", 0.6572, 0.9144, 0.0117], ["O", 0.8077, 0.709, 0.0781], ["O", 0.3999, 0.692, 0.0545], ["O", 0.8637, 0.9804, 0.9632], ["O", 0.1243, 0.5451, 0.6844], ["O", 0.59, 0.3143, 0.5507], ["Be", 0.8224, 0.382, 0.0398], ["O", 0.6039, 0.4174, 0.3338], ["O", 0.0875, 0.9512, 0.7792], ["Be", 0.417, 0.3338, 0.0994], ["O", 0.1666, 0.4856, 0.0244], ["Be", 0.1601, 0.0424, 0.8553], ["O", 0.2953, 0.0878, 0.8567], ["O", 0.8805, 0.1256, 0.1715], ["O", 0.1108, 0.1205, 0.1672], ["Be", 0.7647, 0.0625, 0.2424], ["Be", 0.7213, 0.0324, 0.9274], ["Al", 0.2263, 0.3657, 0.9413], ["Be", 0.1034, 0.8253, 0.0947], ["O", 0.5889, 0.5961, 0.7007], ["Be", 0.6476, 0.6681, 0.5873], ["O", 0.9772, 0.7808, 0.6251], ["Al", 0.476, 0.5955, 0.1599], ["O", 0.7181, 0.6038, 0.8777], ["O", 0.7288, 0.7697, 0.6821], ["O", 0.5445, 0.7612, 0.8661], ["Be", 0.0326, 0.4449, 0.9686], ["Be", 0.5964, 0.8815, 0.8885], ["Be", 0.1249, 0.0377, 0.4456], ["Al", 0.4724, 0.8209, 0.3396], ["Be", 0.2716, 0.8886, 0.6256], ["O", 0.7092, 0.193, 0.6922], ["Be", 0.7474, 0.6403, 0.2002], ["Be", 0.3822, 0.0761, 0.7441], ["O", 0.4915, 0.1584, 0.7242], ["O", 0.7615, 0.0762, 0.3916], ["O", 0.2545, 0.5013, 0.3873], ["O", 0.9771, 0.5551, 0.8886], ["Be", 0.7907, 0.5957, 0.3928], ["Al", 0.8157, 0.8674, 0.0764], ["O", 0.9114, 0.1672, 0.563], ["O", 0.5992, 0.3698, 0.792], ["Al", 0.9819, 0.0599, 0.0682], ["O", 0.3793, 0.9662, 0.6584], ["Be", 0.9797, 0.1661, 0.2614], ["Be", 0.2116, 0.2223, 0.166], ["Al", 0.5647, 0.974, 0.1245], ["Be", 0.7253, 0.2872, 0.5849], ["O", 0.2843, 0.3928, 0.6014], ["Be", 0.8727, 0.7273, 0.7091], ["O", 0.8973, 0.2008, 0.8014], ["O", 0.9288, 0.8353, 0.3725], ["Be", 0.0941, 0.8572, 0.6623], ["Al", 0.1237, 0.2957, 0.3953], ["O", 0.4627, 0.6656, 0.3046], ["Be", 0.7045, 0.4235, 0.24], ["Al", 0.619, 0.2317, 0.079], ["Be", 0.4858, 0.6266, 0.4347], ["O", 0.2037, 0.3244, 0.2558], ["Be", 0.3601, 0.1432, 0.9701], ["O", 0.8274, 0.3766, 0.5768], ["Be", 0.3272, 0.454, 0.7177], ["Be", 0.2086, 0.8449, 0.4321], ["O", 0.065, 0.1061, 0.9395], ["Be", 0.4679, 0.6093, 0.6266], ["O", 0.9131, 0.5936, 0.4672], ["O", 0.46, 0.8736, 0.1873], ["Be", 0.1576, 0.5954, 0.3574], ["O", 0.5007, 0.3066, 0.9928], ["O", 0.5234, 0.719, 0.5299], ["O", 0.4676, 0.5108, 0.5051], ["Be", 0.3604, 0.8145, 0.1055], ["Be", 0.4859, 0.3557, 0.2961], ["Be", 0.6051, 0.5144, 0.8169], ["Be", 0.8837, 0.0971, 0.4497], ["Al", 0.4661, 0.9666, 0.5225], ["O", 0.1954, 0.1608, 0.4385], ["O", 0.082, 0.3346, 0.8856], ["Be", 0.1157, 0.585, 0.1039], ["Be", 0.8037, 0.8244, 0.3153], ["O", 0.9181, 0.7748, 0.8477], ["Be", 0.4321, 0.1372, 0.1801], ["O", 0.8458, 0.9838, 0.7036], ["Be", 0.0066, 0.9299, 0.3061], ["Be", 0.6466, 0.6974, 0.7835], ["Be", 0.6092, 0.0804, 0.7062], ["Be", 0.3307, 0.1668, 0.3948], ["O", 0.808, 0.3978, 0.903], ["O", 0.1421, 0.7142, 0.4257], ["Be", 0.0124, 0.2185, 0.8708], ["O", 0.7024, 0.5563, 0.5051], ["O", 0.9483, 0.4154, 0.0821], ["Be", 0.0054, 0.5575, 0.7481], ["Be", 0.5612, 0.2756, 0.6965], ["Al", 0.9903, 0.7298, 0.4762], ["Be", 0.4861, 0.243, 0.4862], ["O", 0.3233, 0.1084, 0.254], ["O", 0.7665, 0.9164, 0.2176], ["O", 0.3966, 0.4555, 0.1844], ["Be", 0.1527, 0.4324, 0.6048], ["O", 0.7207, 0.3454, 0.1269], ["Be", 0.5997, 0.4522, 0.4753], ["Be", 0.9821, 0.6874, 0.937], ["O", 0.6481, 0.9805, 0.8079], ["O", 0.0745, 0.7046, 0.0417], ["Al", 0.7491, 0.2692, 0.8349], ["O", 0.5007, 0.5326, 0.9126], ["Be", 0.8591, 0.1248, 0.6873], ["O", 0.9924, 0.0646, 0.3698], ["O", 0.0639, 0.3607, 0.5282], ["O", 0.8149, 0.5093, 0.2669], ["Be", 0.2289, 0.6459, 0.6875], ["Be", 0.7199, 0.9171, 0.6845], ["O", 0.6975, 0.1689, 0.9493], ["O", 0.3537, 0.8673, 0.4373], ["O", 0.7379, 0.707, 0.3215], ["O", 0.2135, 0.779, 0.684], ["O", 0.4903, 0.258, 0.1969], ["Be", 0.9408, 0.303, 0.5573], ["O", 0.1512, 0.9295, 0.3291], ["Be", 0.7063, 0.635, 0.0121], ["O", 0.4414, 0.116, 0.4705], ["O", 0.2889, 0.2547, 0.0472], ["Be", 0.2809, 0.4357, 0.2678], ["Be", 0.8346, 0.5196, 0.5698], ["O", 0.9837, 0.3019, 0.3121], ["O", 0.447, 0.0705, 0.0559], ["O", 0.235, 0.8798, 0.1071], ["Be", 0.3472, 0.434, 0.4813], ["O", 0.0807, 0.556, 0.2411], ["O", 0.353, 0.59, 0.7019], ["O", 0.998, 0.91, 0.1381], ["O", 0.6263, 0.9924, 0.5907], ["O", 0.3401, 0.383, 0.8364], ["O", 0.1561, 0.9334, 0.5455], ["O", 0.3972, 0.3146, 0.4022], ["Al", 0.2158, 0.0021, 0.2092], ["O", 0.641, 0.0994, 0.1772], ["Be", 0.4778, 0.3942, 0.8881], ["Al", 0.9613, 0.4447, 0.2363], ["Al", 0.9366, 0.9308, 0.8209], ["O", 0.6311, 0.5923, 0.1242], ["Be", 0.665, 0.0043, 0.4536], ["O", 0.873, 0.5729, 0.7026], ["O", 0.5711, 0.9268, 0.3935]]}, "structure_after_r2scan": {"lattice_angstrom": [[11.116, -0.046, 0.009], [-0.046, 11.127, 0.051], [0.009, 0.051, 11.17]], "sites_fractional": [["Be", 0.4647, 0.6614, 0.9303], ["Be", 0.8345, 0.5268, 0.8449], ["O", 0.6559, 0.9151, 0.0098], ["O", 0.8101, 0.7093, 0.0769], ["O", 0.398, 0.6906, 0.0545], ["O", 0.8596, 0.9856, 0.9578], ["O", 0.1241, 0.5433, 0.6848], ["O", 0.5875, 0.3158, 0.5541], ["Be", 0.8228, 0.3807, 0.0402], ["O", 0.6059, 0.4147, 0.3356], ["O", 0.0846, 0.9529, 0.779], ["Be", 0.4176, 0.3354, 0.1016], ["O", 0.168, 0.4849, 0.0225], ["Be", 0.1584, 0.0435, 0.8541], ["O", 0.2946, 0.0853, 0.8558], ["O", 0.8843, 0.1251, 0.1706], ["O", 0.113, 0.1184, 0.1669], ["Be", 0.7658, 0.0613, 0.2391], ["Be", 0.7201, 0.0329, 0.9264], ["Al", 0.2265, 0.3677, 0.9375], ["Be", 0.1043, 0.8255, 0.0862], ["O", 0.5895, 0.5949, 0.7018], ["Be", 0.648, 0.6686, 0.5886], ["O", 0.9769, 0.7791, 0.6262], ["Al", 0.4765, 0.5976, 0.162], ["O", 0.7186, 0.6043, 0.8786], ["O", 0.7289, 0.77, 0.6827], ["O", 0.5442, 0.7603, 0.8656], ["Be", 0.033, 0.4459, 0.9676], ["Be", 0.5959, 0.8811, 0.8881], ["Be", 0.1283, 0.0412, 0.4518], ["Al", 0.4693, 0.8256, 0.3332], ["Be", 0.269, 0.8886, 0.6319], ["O", 0.7086, 0.1933, 0.6925], ["Be", 0.7488, 0.6414, 0.1982], ["Be", 0.3826, 0.0722, 0.7446], ["O", 0.4903, 0.1573, 0.7247], ["O", 0.7614, 0.0772, 0.3886], ["O", 0.2508, 0.495, 0.3875], ["O", 0.9768, 0.5558, 0.8882], ["Be", 0.7916, 0.5949, 0.3916], ["Al", 0.8267, 0.868, 0.0753], ["O", 0.9084, 0.1695, 0.5622], ["O", 0.5998, 0.3692, 0.7936], ["Al", 0.9832, 0.0611, 0.0647], ["O", 0.3806, 0.9616, 0.66], ["Be", 0.9809, 0.166, 0.2619], ["Be", 0.1995, 0.2306, 0.1542], ["Al", 0.5622, 0.976, 0.1181], ["Be", 0.723, 0.2888, 0.5861], ["O", 0.2851, 0.3929, 0.6021], ["Be", 0.8718, 0.7276, 0.711], ["O", 0.897, 0.2036, 0.799], ["O", 0.9267, 0.8359, 0.3803], ["Be", 0.0915, 0.8563, 0.6652], ["Al", 0.1283, 0.2979, 0.3951], ["O", 0.463, 0.6687, 0.306], ["Be", 0.7068, 0.4202, 0.2419], ["Al", 0.6184, 0.2318, 0.079], ["Be", 0.4853, 0.6319, 0.4372], ["O", 0.2067, 0.3212, 0.2529], ["Be", 0.356, 0.1421, 0.9694], ["O", 0.8264, 0.3778, 0.5759], ["Be", 0.3286, 0.4547, 0.7167], ["Be", 0.209, 0.844, 0.4329], ["O", 0.066, 0.1108, 0.9374], ["Be", 0.4684, 0.6123, 0.6287], ["O", 0.9138, 0.5912, 0.4667], ["O", 0.4603, 0.8727, 0.1816], ["Be", 0.1572, 0.5936, 0.3579], ["O", 0.5014, 0.3097, 0.9957], ["O", 0.5228, 0.721, 0.535], ["O", 0.4672, 0.5127, 0.5034], ["Be", 0.3588, 0.8139, 0.1023], ["Be", 0.4888, 0.3502, 0.3003], ["Be", 0.605, 0.5141, 0.8183], ["Be", 0.881, 0.0998, 0.4504], ["Al", 0.4668, 0.9611, 0.523], ["O", 0.1982, 0.1623, 0.4404], ["O", 0.0817, 0.3382, 0.8824], ["Be", 0.1196, 0.5846, 0.1018], ["Be", 0.8049, 0.8251, 0.3144], ["O", 0.9174, 0.776, 0.8486], ["Be", 0.4305, 0.135, 0.183], ["O", 0.845, 0.9848, 0.7019], ["Be", 0.0065, 0.9344, 0.3292], ["Be", 0.646, 0.6972, 0.7843], ["Be", 0.6083, 0.0802, 0.7047], ["Be", 0.3338, 0.1595, 0.3957], ["O", 0.808, 0.3975, 0.9039], ["O", 0.1422, 0.7122, 0.4271], ["Be", 0.0124, 0.2215, 0.8671], ["O", 0.7019, 0.5588, 0.5054], ["O", 0.9494, 0.4151, 0.082], ["Be", 0.0048, 0.5558, 0.7481], ["Be", 0.5595, 0.2758, 0.6993], ["Al", 0.9907, 0.7269, 0.4791], ["Be", 0.4843, 0.2414, 0.4916], ["O", 0.3325, 0.0929, 0.2642], ["O", 0.7742, 0.9165, 0.2152], ["O", 0.396, 0.4573, 0.1839], ["Be", 0.1532, 0.4315, 0.6052], ["O", 0.7216, 0.3441, 0.1285], ["Be", 0.5986, 0.4537, 0.4755], ["Be", 0.9829, 0.6875, 0.9365], ["O", 0.6465, 0.9804, 0.8061], ["O", 0.0784, 0.7022, 0.038], ["Al", 0.7485, 0.2696, 0.8349], ["O", 0.5002, 0.5323, 0.9126], ["Be", 0.8568, 0.1265, 0.6868], ["O", 0.9932, 0.0674, 0.3753], ["O", 0.0652, 0.3596, 0.5279], ["O", 0.8161, 0.508, 0.2669], ["Be", 0.2277, 0.6456, 0.6909], ["Be", 0.7191, 0.9177, 0.6836], ["O", 0.6955, 0.1693, 0.949], ["O", 0.3527, 0.866, 0.4342], ["O", 0.741, 0.7061, 0.3193], ["O", 0.2102, 0.7788, 0.6895], ["O", 0.4881, 0.2569, 0.1986], ["Be", 0.94, 0.3048, 0.5559], ["O", 0.1477, 0.929, 0.3308], ["Be", 0.7065, 0.6379, 0.0119], ["O", 0.443, 0.1133, 0.4759], ["O", 0.2859, 0.255, 0.0434], ["Be", 0.2818, 0.4345, 0.2664], ["Be", 0.8337, 0.5205, 0.57], ["O", 0.9872, 0.3018, 0.3115], ["O", 0.4441, 0.0734, 0.0559], ["O", 0.2348, 0.8799, 0.1082], ["Be", 0.3481, 0.4333, 0.4814], ["O", 0.0835, 0.5555, 0.2394], ["O", 0.3525, 0.5914, 0.7015], ["O", 0.9954, 0.9061, 0.1144], ["O", 0.6266, 0.9922, 0.5893], ["O", 0.3418, 0.3825, 0.8345], ["O", 0.1572, 0.9335, 0.5474], ["O", 0.3984, 0.3126, 0.4046], ["Al", 0.2171, 0.0007, 0.2114], ["O", 0.6408, 0.0978, 0.1753], ["Be", 0.4778, 0.3943, 0.8899], ["Al", 0.9622, 0.4447, 0.2356], ["Al", 0.9333, 0.9327, 0.8208], ["O", 0.6307, 0.5956, 0.1242], ["Be", 0.6635, 0.0061, 0.4512], ["O", 0.872, 0.5725, 0.7033], ["O", 0.5708, 0.9256, 0.3925]]}, "run_times": ["r²SCAN and HSE06 on the channel's crystal in our DFT code (8 atoms): 279 s on 16 vCPUs (AMD EPYC).", "melt, quench and vibrations of the glass with PET-MAD, 6 runs (147 atoms): 2,526 to 6,368 s each on 4 vCPUs (AMD EPYC).", "r²SCAN relaxation of the glass in our DFT code, 6 runs (147 atoms): 114 to 233 s each on 16 vCPUs (AMD EPYC).", "levels of the glass in our DFT code, once with HSE06 and twice with dielectric-dependent PBE0, 6 runs (147 atoms): 139 to 283 s each on 16 vCPUs (AMD EPYC, Intel Xeon).", "melt and quench of the insulator on the channel with PET-MAD, 10 runs (289 atoms): 816 to 2,009 s each on 16 vCPUs (AMD EPYC, Intel Xeon).", "r²SCAN relaxation of the stack in our DFT code, 10 runs (289 atoms): 295 to 456 s each on 16 vCPUs (Intel Xeon)."]}